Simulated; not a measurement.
{"formula": "Ag2CuSiS4", "space_group": "I-4", "property": "magnetic moments under pressure", "method": {"name": "r²SCAN, from cells of slightly less and more volume with the shape and atoms relaxed, at 0 K", "program": "dft", "known_error": "In our tests of r²SCAN on three strongly magnetic metals, the net moment's fall with pressure was within 12% of the measured one in two of them, but three times too small in YFe₂, and in 29 crystals whose d ln m/d ln V was 1 or more, another meta-GGA found no magnetic order in half, and typically differed by a factor of two in the rest."}, "caution": "The crystal's structure or ground state is in some doubt; see the notes after the results.", "values": {"log_moment_slope_with_log_volume": 2.47, "hydrostatic_bulk_modulus_GPa": 70.9}, "structure": {"cell": {"a": 5.592, "c": 10.31}, "sites": [["Ag", "2a", 0, 0, 0], ["Ag", "2c", 0, 0.5, 0.25], ["Cu", "2b", 0, 0, 0.5], ["Si", "2d", 0, 0.5, 0.75], ["S", "8g", 0.201, 0.2626, 0.6296]], "relaxed_in": "r²SCAN", "starting_structure": "a calculated one from the Alexandria database"}, "ground_state": {"method": "r²SCAN", "program": "dft", "energy_above_hull_meV_per_atom": 17, "magnetic_order": "ferromagnetic"}, "notes_on_the_results": {"notes": ["With 2% less and more volume (steps of 0.02 in ln V), and the shape and atoms relaxed, in the same magnetic order, the pressure changes by +1.48 and −1.35 GPa, which is a bulk modulus of 70.9 GPa. Each 1% of volume changes a by 0.28% and c by 0.45%.", "The integral of the spin density's size, which is 0.12 μB per atom, changes by −5.94% when squeezed and by +3.95% when stretched, so d ln m/d ln V is 2.47. The net moment changes by −0.053 and +0.034 μB per formula unit.", "The remaining notes are on the crystal's structure and ground state.", "DFT often gives a metal weak moments that the real one lacks, so this one's may not be real."]}, "run_times": {"this_property": ["r²SCAN relaxation in a fixed cell, 7 runs (8 atoms, 600 k-points, spin-polarised): from 18 s (1 step) to 58 s (3 steps) on 16 vCPUs (AMD EPYC), summing to 3.5 min."]}}